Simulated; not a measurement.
{"title": "A matched pair for the selective deposition of HfO₂: Hf(NMe₂)₄, with no inhibitor, on W₂N(001) and on HfO₂", "precursor": "Hf(NMe₂)₄ [tetrakis(dimethylamido)hafnium]", "series": ["Selective deposition: Hf(NMe₂)₄ [tetrakis(dimethylamido)hafnium], with no inhibitor, on two surfaces. The first is each member in turn, and the second is amorphous HfO₂ with 6.7 OH per nm²"], "method": "Plane-wave PAW DFT, on periodic slabs. Learned potentials quenched any glass and proposed the poses and paths, and r²SCAN+rVV10 refined the lowest, so it gives the structures, bond lengths and charges. The other functionals' energies are single points on those structures, with hybrids only where the slab has a gap. A lower pose or path may exist, and only a few sorts of first reaction were searched.", "known_errors": "Such calculations failed our test of whether they predict a measured selectivity. A kinetic rule, which we fixed beforehand, turned their energies into a call of growth on one surface, on the other, or with no selectivity. It was right for 22 of 50 published cases (44%), where always saying “no selectivity” is right for 25. Of the 25 selective cases it got 6 and had 3 backwards, and it called 9 of the other 25 selective. Where all the functionals agreed it was right for 19 of 38. On 24 further cases it got 11, as does that same guess. This tests the slabs, the energies and that rule together, and says nothing of any one energy's accuracy. The simpler comparisons of rates that are given here weren't tested themselves, and neither they nor the methods' agreement should be read as a forecast of whether or where a film grows. Each surface is one small, ideal patch, which is taken to stay as it is. A rate is that of the most reactive site that was found, however scarce, so a face with few such sites can seem as reactive as one with many. Steps, grain boundaries, dirt, later reactions, the precursor's decomposition in the gas and the growth of nuclei are left out, so a ratio of first steps' rates isn't a film's selectivity. This method's transition states missed our check against measurements: r²SCAN+rVV10 put 18 of 19, mostly of small molecules on silicon and metals, lower against the gas than experiments do, and was off by 0.38 eV on average (76% of their mean size, or 3.7 decades in a rate at 250 °C), and rev-vdW-DF2 by 0.30 eV (59%). A second check judged r²SCAN+rVV10's mean errors by pass marks that we fixed beforehand. Its measurements are mostly of small molecules, and its desorptions mostly of weakly bound ones, near 200 K. The 55 free-energy barriers to desorption from metals were 22% off, mostly too high, which passes, but is no better than guessing one value for all (rev-vdW-DF2 was 30% off, mostly too low, and misses). Without Au and Ag r²SCAN+rVV10's error is 32%, which would miss. The 31 on bare oxides and graphite were 18% off, which passes (rev-vdW-DF2 was 29% off, and misses). The 20 prefactors of desorption were 1.5 decades off, mostly too high, which only just passes, but is no better than guessing one value for all. The 16 free-energy barriers to a first reaction on metals were 26% off, mostly too low, which misses (rev-vdW-DF2 was 26% off, mostly too low, and misses). The 14 free-energy barriers to a layer's decomposition on metals were 51% off, mostly too high, which misses, and is no better than guessing one value for all (rev-vdW-DF2 was 50% off, and misses). The worst was four times too high, in a perfect layer that left its fragments no free site, and 3 more layers gave no value. The 10 chances that a precursor reacts at a collision were 4.2 decades off, too high in 8, which misses, and is no better than guessing one value for all (rev-vdW-DF2 was 4.0 decades off, too high in 8, and misses). About half of those references are our estimates from the dose that saturates a face, whereas the calculation is for its best site. The 12 chances that H₂ or CH₄ reacts at a collision with a metal were 1.6 decades off, too high in 12, which passes (rev-vdW-DF2 was 1.0 decades off, too high in 10, and passes). The 43 full layers' densities were 27% off, which misses. On metals the outcome was right for 42 of 43 molecules that react on heating, and 18 of 27 that leave whole, which misses. Another 5 of its slowest cases hadn't ended. No rate was checked for a precursor of Mo, Ru or Hf, on a native oxide, or for any precursor on a layer. The W₂N(001) slab isn't in its lowest form. The values here count from the slab as it was prepared, unless they say otherwise.", "definitions": "Energies are electronic ones, in eV, with no zero-point term. A binding energy, a top and a reaction energy count from the surface and the molecule apart, and are negative where they lie lower. A reaction's top is its highest saddle, or what stands in for one, and its products may lie higher still. Its barrier is that top above the whole molecule's bound state, as it's given. No barrier was searched between that state and the gas or a path's start, so the desorption barrier is taken as the binding's size. A reaction's values are those of the site where its path was followed, and its product may lie lower at another. A table of the fastest reaction's rates takes each method's own fastest at each temperature. A star marks what is bound to the surface, and ·H a molecule or ligand that has taken up a hydrogen.", "rates": {"about": "Rates are by transition-state theory, from each named method's energies on r²SCAN+rVV10's structures, with a value for each temperature. The spread is the range of the methods' logarithms. rev-vdW-DF2 and optB88-vdW are close kin, so their agreement shows little. Gases are ideal, with their translation, rigid rotation, symmetry number and spin. Calculated vibrations are r²SCAN+rVV10's harmonic ones, of the whole molecule and of the surface's light atoms that it engages. A small imaginary one counts as real, and any under 50 cm⁻¹ is raised to that. Estimated vibrations come from a rule of ours, which turns a gas's rigid motions into soft vibrations and is fitted to calculated ones, so their prefactors are only typical ones. On 919 calculated states, most of them outside that fit, it misses the free energy's thermal part by 12% on average (about 13-fold in a rate at 280 °C), and by far more with bulky ligands, so it's shifted to match a like calculated state where there is one. Every site is taken to cover 0.2 nm², to match the calculated one, to ignore its neighbours and to trap each molecule that strikes it while it's empty. Desorption follows from that by detailed balance. “At once” marks a constant over kT/h, about 10¹³ s⁻¹, where this theory fails and no spread is given. A reaction's rate is how fast an unreacted site is converted for good, if that were its only reaction. A product can fall back until its by-product leaves, or until a further step uses it up, which is assumed to take a second. Only the time that a site spends unreacted is counted, so a rate can exceed that step's. An H atom that splits off an arriving molecule on a metal is assumed not to return. The rate includes the wait for a molecule, so it can't exceed the collisions, and methods that all reach that limit may still differ on the barrier. Tunnelling, other conformers and a weakly bound molecule's free gliding are left out, so the spread isn't the whole error. These are single steps on an ideal face, and not rates of growth.", "celsius": [150, 250, 350], "pressures_Pa": {"precursor": 10}}, "surfaces": {"W₂N(001)": {"is": "bare tetragonal W₂N(001), of the β-Mo₂N type", "note": "This ordered crystal is a model of the cubic phase, whose N atoms are disordered.", "work_function_eV": {"r²SCAN+rVV10": 3.89}}, "HfO₂": {"is": "amorphous HfO₂ with 6.7 OH per nm²", "note": "This is one patch of 1.2 nm² of one glass, whose sites differ from each other and from other patches'.", "slab's_band_edges_from_the_vacuum_eV": {"r²SCAN+rVV10": {"highest_filled": -5.69, "lowest_empty": -1.4}, "HSE06-D3(BJ)": {"highest_filled": -6.39, "lowest_empty": -1.07}}}}, "precursor_on_the_clean_surfaces": {"W₂N(001)": {"cell": "1.46 nm², 96 atoms before the gas, 3×3 k-points and 510 eV", "whole_molecule": {"held_by": "3 bonds between its N and the face's W and 1 bond between its Hf and the face's W", "shortest_distances_Å": {"its N to the face's W": 2.17, "its Hf to the face's W": 3.19}, "its_most_stretched_bond": "Hf–N, by 14%", "bader_charge_of_the_bound_molecule_e": -0.41, "binding_energy_eV": {"r²SCAN+rVV10": -4.87, "rev-vdW-DF2": -4.08, "optB88-vdW": -4.13, "spread": "0.79 eV (16%)"}, "vibrations": "calculated", "desorption": {"log10_rate_constant_per_second": {"r²SCAN+rVV10": [-32.5, -21.6, -14.2], "rev-vdW-DF2": [-23.1, -14.0, -7.8], "optB88-vdW": [-23.7, -14.4, -8.2], "spread": [9.4, 7.6, 6.4]}}}, "fastest_reaction_by_r²SCAN+rVV10_at_250_C": {"equation": "Hf(NMe₂)₄ → C₈H₂₃HfN₄* + H*, by C–H scission, on the face's metal atoms", "doubts": ["Some of these results are doubtful; see the notes after them."], "sort": "scission of one of its C–H bonds on the face's metal atoms", "lengths_at_its_top_Å": {"C–H, parting": 1.53}, "bader_charge_of_the_gas's_atoms_at_its_end_e": -1.06, "barrier_eV": {"r²SCAN+rVV10": 0.51, "rev-vdW-DF2": 0.49, "optB88-vdW": 0.49, "spread": "0.02 eV (4%)"}, "reaction_energy_eV": {"r²SCAN+rVV10": -5.72, "rev-vdW-DF2": -4.8, "optB88-vdW": -4.89, "spread": "0.92 eV (16%)"}, "vibrations": "calculated", "notes_on_the_results": {"doubts": ["Its reaction energy is that of a lower form of the product, to which no way was calculated."]}}, "log10_rate_of_the_fastest_reaction_per_site_per_second": {"r²SCAN+rVV10": [4.1, 4.1, 4.0], "rev-vdW-DF2": [4.1, 4.1, 4.0], "optB88-vdW": [4.1, 4.1, 4.0], "spread": [0.0, 0.0, 0.0]}, "other_reactions": [{"equation": "Hf(NMe₂)₄ → Hf(NMe₂)₃* + NMe₂*", "doubts": ["Some of these results are doubtful; see the notes after them."], "r²SCAN+rVV10": {"reaction_energy_eV": -4.68}, "notes_on_the_results": {"doubts": ["At 250 °C its product mostly falls back.", "Its saddle is very loose, or another motion's."]}}]}, "HfO₂": {"cell": "1.19 nm², 105 atoms before the gas, 1×1 k-points and 540 eV", "doubts": ["Some of these results are doubtful; see the notes after them."], "whole_molecule": {"held_by": "1 bond between its Hf and the face's O, 1 bond between its N and the face's Hf and 1 hydrogen bond between its N and the face's H", "shortest_distances_Å": {"its Hf to the face's O": 2.13, "its N to the face's Hf": 2.33, "its N to the face's H": 1.88}, "its_most_stretched_bond": "Hf–N, by 11%", "bader_charge_of_the_bound_molecule_e": 0.07, "binding_energy_eV": {"r²SCAN+rVV10": -2.19, "rev-vdW-DF2": -1.83, "optB88-vdW": -2.14, "HSE06-D3(BJ)": -2.18, "ωB97M-V": -2.24, "spread": "0.41 eV (19%)"}, "vibrations": "calculated", "desorption": {"log10_rate_constant_per_second": {"r²SCAN+rVV10": [-2.5, 2.2, 5.5], "rev-vdW-DF2": [1.7, 5.7, 8.3], "optB88-vdW": [-1.9, 2.7, 5.9], "HSE06-D3(BJ)": [-2.4, 2.3, 5.5], "ωB97M-V": [-3.2, 1.7, 5.0], "spread": [4.9, 4.0, 3.3]}}}, "fastest_reaction_by_r²SCAN+rVV10_at_250_C": {"equation": "O–H* + Hf(NMe₂)₄ → O–Hf(NMe₂)₃* + HNMe₂", "doubts": ["Some of these results are doubtful; see the notes after them."], "sort": "exchange of its NMe₂ with the face's O–H", "lengths_at_its_top_Å": {"O–H, parting": 1.1, "H–N, forming": 1.5, "Hf–O, forming": 2.56}, "barrier_eV": {"r²SCAN+rVV10": 0.13, "rev-vdW-DF2": 0.16, "optB88-vdW": 0.12, "HSE06-D3(BJ)": 0.13, "ωB97M-V": 0.11, "spread": "0.05 eV (38%)"}, "desorption_barrier_of_the_by_product_eV": {"r²SCAN+rVV10": 1.08, "rev-vdW-DF2": 0.94, "optB88-vdW": 1.08, "HSE06-D3(BJ)": 0.92, "ωB97M-V": 1.17, "spread": "0.25 eV (23%)"}, "vibrations": "calculated and estimated", "notes_on_the_results": {"doubts": ["Another proposed path, which might be lower, came to nothing in DFT."]}}, "log10_rate_of_the_fastest_reaction_per_site_per_second": {"r²SCAN+rVV10": [4.1, 4.1, 4.0], "rev-vdW-DF2": [4.1, 4.1, 3.9], "optB88-vdW": [4.1, 4.1, 4.0], "HSE06-D3(BJ)": [4.1, 4.1, 4.0], "ωB97M-V": [4.1, 4.1, 4.0], "spread": [0.0, 0.0, 0.1]}, "other_reactions": [{"equation": "Hf(NMe₂)₄ → HfC₈H₂₄N₄(H)*, with what it took from the face in brackets", "no_result": "DFT followed it, but its top, its product or its rate was unsound, so its values are left out. As calculated it wasn't clearly faster than those that are given, though it might be."}, {"equation": "Hf(NMe₂)₄ → Hf(NMe₂)₃* + NMe₂*", "no_result": "DFT followed it, but its top, its product or its rate was unsound, so its values are left out. As calculated it wasn't clearly faster than those that are given, though it might be."}], "notes_on_the_results": {"doubts": ["The face has rearranged under the bound molecule, in that 1 of its Hf–O bonds parted. The binding includes that, and no barrier to it was searched for."]}}}, "comparison": {"about": "These are calculated steps on ideal slabs, and no forecast of whether or where a film grows, even where the methods agree. A rule that we built on such steps called 22 of 50 published cases of selective deposition rightly (44%), where always saying “no selectivity” gets 25. What follows comes from the same states as the rates above. The precursor's uptake is how often an empty site gains it for at least a second. Where the bound molecule stays that long, every collision is assumed to count, less any that a calculated saddle before that state turns back. Otherwise it's the collisions times the chance of its likeliest reaction that leaves its central atom there. It has a range where a product can fall back or carry that atom off, or where the whole molecule, if it ignored its neighbours, would fill most sites but leaves within a second, as the further step that uses that state up takes a second or no time. Where r²SCAN+rVV10 has a by-product leave within that second, its calculated exit is the further step, and gives no range.", "log10_of_the_precursor's_uptake_on_W₂N(001)_over_that_on_HfO₂": {"r²SCAN+rVV10": [0.0, 0.0, 0.0], "rev-vdW-DF2": [0.0, 0.0, 0.2], "optB88-vdW": [0.0, 0.0, 0.0], "spread": [0.0, 0.0, 0.2]}, "at_250_C": "By r²SCAN+rVV10, on W₂N(001) the precursor binds by 4.9 eV and stays, and is assumed to be taken up at every collision, which is an upper limit, as any barrier on its way in is left out. On HfO₂ the precursor is taken up by reacting (O–H* + Hf(NMe₂)₄ → O–Hf(NMe₂)₃* + HNMe₂), at about 10^4 s⁻¹. Its calculated uptake is within tenfold on the two by all 3 methods. It's over 1 s⁻¹ on both by all 3 methods."}, "run_times": {"about": "Measured hours of all the calculations that this pair draws on, most of which other records share. A card is a GPU.", "programs": ["dft", "dft", "PET-MAD-S 1.6.0", "dft-python", "simple-dftd3 1.7"], "r²SCAN+rVV10": {"core_hours": 1768.25}, "rev-vdW-DF2": {"core_hours": 69.31}, "optB88-vdW": {"core_hours": 50.5}, "HSE06-D3(BJ)": {"core_hours": 3.02, "card_hours": 0.06}, "ωB97M-V": {"core_hours": 8.68, "card_hours": 0.14}, "searches, and other runs": {"core_hours": 218.06, "card_hours": 0.11}}}